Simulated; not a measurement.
{"formula": "Sr2InGeTe5", "space_group": "Cmc2_1", "property": "orbital make-up of the electronic states", "method": {"name": "r²SCAN+rVV10, with Löwdin's projections of the states", "program": "our DFT code", "known_error": "In our tests on 61 crystals, our DFT code and VASP agreed within 0.05 eV on a centre and 1 point on a share nine times in ten, but another choice of orbitals often changes a share by 10 to 60% of itself, and typically moves a centre by 0.1 eV, or by 0.3 for an early metal's d and 0.7 for a metal's p."}, "notes": ["Our DFT code projects the states on free atoms' orbitals, made orthogonal by Löwdin's method, and our own script averages over energy, so counts and shares are approximate.", "A shell's centre is the mean energy of the middle 80% of its filled states, over all its element's atoms, and its marks are the means around their 10% and 90% points. Its count includes its share of the bonds, so a formally empty shell has one too.", "Energies are from the Fermi level, and states are counted down to −17 eV. A shell may have gaps between its marks, so its centre is a mean and needn't be a level. Weight in a distant band can pull a mark far out, and the centre too.", "Densities of states are of both spins, and are converged to about 5%, except beside narrow peaks and in dips. Those at the Fermi level are averaged over about 0.1 eV, so beside a steep edge they take in its tail.", "The rest of the states lies in shells that aren't named, such as most elements' outer s, or in no orbital, as between the atoms. Most metals' empty p shells aren't projected on, so their neighbours' counts and shares take in part of that weight.", "The empty d shell of Sr is projected on for the shares, and not for the counts.", "The d shell of Sr is wide enough to take in part of the neighbours' states, so its weight at the Fermi level can be too high.", "These states are calculated without spin–orbit coupling, which would split In 5p and Te 5p."], "values": {"filled_shells": {"In 5s": {"electrons_per_atom": 1.1, "centre_eV": -6.13, "lower_mark_eV": -11.3, "upper_mark_eV": -3.1}, "In 5p": {"electrons_per_atom": 1.8, "centre_eV": null, "lower_mark_eV": null, "upper_mark_eV": -1.2}, "Ge 4s": {"electrons_per_atom": 1.8, "centre_eV": -7.41, "lower_mark_eV": -11.5, "upper_mark_eV": -1.3}, "Ge 4p": {"electrons_per_atom": 2.2, "centre_eV": null, "lower_mark_eV": null, "upper_mark_eV": -1.2}, "Te 5s": {"electrons_per_atom": 1.8, "centre_eV": -10.7, "lower_mark_eV": -11.6, "upper_mark_eV": -7.7}, "Te 5p": {"electrons_per_atom": 4.7, "centre_eV": -2.07, "lower_mark_eV": -4.3, "upper_mark_eV": -0.7}}, "states_at_the_fermi_level_per_eV_per_atom": 0.31, "mean_states_per_eV_per_atom_in_ranges_from_the_fermi_level": {"−1.5 to 0 eV": 0.76, "−0.3 to 0 eV": 0.29, "0 to 0.3 eV": 0.29, "0 to 1.5 eV": 0.077}, "shares_at_the_fermi_level_percent": {"Te 5p": 72, "Ge 4s": 11, "Ge 4p": 5, "Sr 4d": 4, "In 5p": 2, "Te 5s": 2, "In 5s": 1, "the rest": 3}, "states_at_the_fermi_level_per_eV_per_atom_of_its_element": {"Sr 4d": 0.054, "In 5s": 0.032, "In 5p": 0.06, "Ge 4s": 0.32, "Ge 4p": 0.14, "Te 5s": 0.008, "Te 5p": 0.4}}, "structure": {"cell": {"a": 4.407, "b": 20.149, "c": 13.308}, "sites": [["Sr", "4a", 0, 0.1093, 0], ["Sr", "4a", 0, 0.124, 0.3731], ["In", "4a", 0, 0.4256, 0.2281], ["Ge", "4a", 0, 0.2304, 0.6559], ["Te", "4a", 0, 0.0504, 0.6076], ["Te", "4a", 0, 0.2751, 0.0112], ["Te", "4a", 0, 0.2958, 0.3131], ["Te", "4a", 0, 0.362, 0.6824], ["Te", "4a", 0, 0.4982, 0.4028]], "relaxed_in": "r²SCAN+rVV10", "starting_structure": "a calculated one from the Alexandria database"}, "ground_state": {"method": "r²SCAN+rVV10", "program": "our DFT code", "energy_above_hull_meV_per_atom": 77, "magnetic_order": "none"}, "notes_on_the_results": {"notes": ["Part of In 5p lies far down, among the s bands, which pull its lower mark down to −11.0 eV, and can pull its centre too, which comes out at −4.75 eV, so neither is given as a value.", "Part of Ge 4p lies far down, among the s bands, which pull its lower mark down to −10.3 eV, and can pull its centre too, which comes out at −3.59 eV, so neither is given as a value.", "Within 1.5 eV of the Fermi level the density of states, per eV and atom and averaged over about 0.1 eV, is highest (1.19) at −1.05 eV. Unaveraged, it is under 0.002, as in a gap or a very light band, from about +0.58 to +1.38 eV."]}, "run_times": {"this_property": ["Our DFT code, r²SCAN+rVV10 single point with density of states, 2 runs (18 atoms, 192 k-points, 1,125-point k-mesh for the density of states): 6.1 to 6.2 min each on 16 vCPUs (Intel Xeon).", "Of these, the runs added for the analysis of the shells (methods run: r²SCAN+rVV10) used 98 vCPU-minutes.", "Of these, the runs added for the analysis of the Fermi level (methods run: r²SCAN+rVV10) used 99 vCPU-minutes.", "A calculation may also rest on runs that weren't added for it."]}}